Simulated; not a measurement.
{"formula": "RbNa2CuO2", "space_group": "I4mm", "property": "band gap", "method": {"name": "HSE06, without phonons or spin–orbit coupling, but for the values that name the coupling", "program": "dft", "known_error": "In our tests on 80 compounds of Cu or Ag, HSE06 missed the measured gap by 0.35 eV on average, and was usually too narrow."}, "notes": ["Coordinates of k are in the reciprocal axes of the conventional cell."], "structure": {"cell": {"a": 4.454, "c": 10.416}, "sites": [["Rb", "2a", 0, 0, 0], ["Na", "4b", 0, 0.5, 0.2183], ["Cu", "2a", 0, 0, 0.4489], ["O", "2a", 0, 0, 0.2776], ["O", "2a", 0, 0, 0.6213]], "relaxed_in": "r²SCAN", "starting_structure": "a calculated one, made by putting other elements into a structure from the Materials Project or the Crystallography Open Database and relaxing it with the learned potential PET-OMat"}, "values": {"band_gap_eV": 3.28, "gap_type": "indirect", "valence_top_at": "zone-boundary point k = (0, 0, 1)", "conduction_bottom_at": "Γ", "least_direct_gap_eV": 3.75, "least_direct_gap_at": "Γ", "band_gap_with_spin_orbit_eV": 3.24}, "ground_state": {"method": "r²SCAN", "program": "dft", "energy_above_hull_meV_per_atom": 0, "band_gap_eV": 2.04, "magnetic_order": "none"}, "notes_on_the_results": {"notes": ["The gap with spin–orbit coupling is HSE06's, less the 0.04 eV that the coupling takes from the gap in r²SCAN on this structure."]}, "run_times": {"this_property": ["HSE06 single point with band energies (6 atoms, 75 k-points, bands at 4 k-points): 7 s on 16 vCPUs (AMD EPYC).", "r²SCAN+SOC single point with band energies (6 atoms, 75 k-points, with a search for the band edges over many further k-points): 14 s on 16 vCPUs (Intel Xeon).", "Together these used 5.6 vCPU-minutes.", "Of these, the runs added for a study of the band edges with spin–orbit coupling (methods run: r²SCAN+SOC) used 3.7 vCPU-minutes.", "A calculation may also rest on runs that weren't added for it."]}}